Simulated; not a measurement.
{"formula": "Nb2RuSi2", "space_group": "C2/m", "property": "Mössbauer parameters", "of": {"nucleus": "99Ru"}, "method": {"name": "r²SCAN", "program": "dft", "known_error": "In our tests its isomer shifts missed 11 measured ones by 0.06 mm/s on average, of a range of 1.9."}, "notes": ["The parameters are for atoms at rest. Velocities are for the γ ray of 89.4 keV. The coupling is eQVzz, for the excited level's tabulated quadrupole moment Q of +231 mb (Stone, IAEA, INDC(NDS)-0833, 2021).", "The isomer shift is against Ru metal, from the density at the nucleus by a straight line that is fitted to the measured shifts of 11 sites. Four of those are complex ions, which we calculated in salts of our own choice. We haven't compared this nucleus's calculated couplings with measured ones."], "values": {"sites": {"Ru": {"isomer_shift_mm_per_s": -0.18, "quadrupole_coupling_mm_per_s": 0.29, "Vzz_1e21_V_per_m2": 3.76, "asymmetry": 0.43, "Vzz_axis": "at 74° to its shortest bond (to Si)"}}}, "structure": {"cell": {"a": 9.885, "b": 3.825, "c": 9.14, "beta": 118.57}, "sites": [["Nb", "4i", 0.0133, 0, 0.1819], ["Nb", "4i", 0.1871, 0, 0.5989], ["Ru", "4i", 0.2788, 0, 0.13], ["Si", "4i", 0.364, 0, 0.927], ["Si", "4i", 0.4774, 0, 0.618]], "relaxed_in": "r²SCAN", "starting_structure": "a calculated one from the Alexandria database"}, "ground_state": {"method": "r²SCAN", "program": "dft", "energy_above_hull_meV_per_atom": 57, "magnetic_order": "none"}, "notes_on_the_results": {"notes": ["By Löwdin's projections, Ru's d orbitals hold 7.51 electrons, and dxy + dx²−y² − (dxz + dyz)/2 − dz² is +0.08, with z along the axis of Vzz. These counts move charge from anions to cations, so they compare only between sites with like neighbours, and to about 0.03 electron. A positive imbalance makes Vzz more positive, but uneven p orbitals, which aren't counted, often outweigh it."]}, "run_times": {"this_property": ["r²SCAN single point with electric field gradients, 2 runs (10 atoms): 18 s (1,280 k-points) and 30 s (3,267 k-points) on 16 vCPUs.", "r²SCAN single point (10 atoms, 675 k-points): 9 s on 16 vCPUs (AMD EPYC).", "Together these used 15 vCPU-minutes."]}}